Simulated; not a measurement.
{"formula": "WRu5Si4", "space_group": "P4/mmm", "property": "Bader charges", "method": {"name": "r²SCAN, with Bader's analysis of the density", "program": "our DFT code", "known_error": "In our tests on over 100 crystals, our DFT code's and VASP's mean charges of an element differed by 0.01 e in the median, and by about 0.3 e at most, in perchlorates, where our DFT code's match a calculation with all the electrons."}, "notes": ["A Bader charge is not an oxidation state: in a salt it's usually smaller, and in an alloy it also counts how the atoms share the space.", "Our own script averages the atoms' charges, and gives any maximum of the density on a bond between two like atoms of a non-metal or metalloid to those atoms.", "Electrons between the atoms, as in an electride, count as an atom's unless the density has a maximum there.", "The values leave out spin–orbit coupling."], "structure": {"cell": {"a": 2.882, "c": 15.391}, "sites": [["W", "1a", 0, 0, 0], ["Ru", "1d", 0.5, 0.5, 0.5], ["Ru", "2h", 0.5, 0.5, 0.1224], ["Ru", "2h", 0.5, 0.5, 0.3111], ["Si", "2g", 0, 0, 0.2109], ["Si", "2g", 0, 0, 0.4041]], "relaxed_in": "r²SCAN", "starting_structure": "a calculated one from the Alexandria database"}, "values": {"mean_charges_e": {"W": 0.67, "Ru": -0.8, "Si": 0.84}, "mean_basin_volumes_Å3": {"W": 14.7, "Ru": 15.2, "Si": 9.3}}, "ground_state": {"method": "r²SCAN", "program": "our DFT code", "energy_above_hull_meV_per_atom": 2, "magnetic_order": "none"}, "run_times": {"this_property": ["Our DFT code, r²SCAN single point with Bader charges (10 atoms, 676 k-points): 35 s on 4 vCPUs (AMD EPYC)."]}}